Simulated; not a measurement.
{"formula": "Sc12IrIn3", "space_group": "P4/mmm", "property": "Mössbauer parameters", "of": {"nucleus": "193Ir"}, "method": {"name": "r²SCAN", "program": "dft", "known_error": "These runs use the DFT code's usual PAW data, as the ground state did."}, "notes": ["The hyperfine field rests on the calculated magnetic order, leaves out its orbital and dipolar parts, which can be as large, and isn't given as a value. It has hardly been tested at this nucleus, and may be several times off.", "Spin–orbit coupling is left out, which can move the gradients at and beside Ir and In. In our tests it moved some heavy elements' by next to nothing, and Bi's in Bi₂Se₃ by over half.", "The gradients are those of the magnetic state, whose order, uneven filling of the orbitals or slight distortion can give a site a gradient or an asymmetry that the structure's symmetry forbids.", "The remaining notes are on the crystal's structure and ground state.", "r²SCAN can give a metal moments that are too large, or that the real one lacks, and can choose the wrong order."], "caution": "The crystal's structure or ground state is in some doubt; see the notes after the results.", "structure": {"cell": {"a": 4.533, "c": 17.357}, "sites": [["Sc", "1a", 0, 0, 0], ["Sc", "1b", 0, 0, 0.5], ["Sc", "2g", 0, 0, 0.2401], ["Sc", "4i", 0, 0.5, 0.1056], ["Sc", "4i", 0, 0.5, 0.3695], ["Ir", "1c", 0.5, 0.5, 0], ["In", "1d", 0.5, 0.5, 0.5], ["In", "2h", 0.5, 0.5, 0.2409]], "relaxed_in": "r²SCAN", "starting_structure": "a calculated one from the Alexandria database"}, "values": {"sites": {"Ir": {"isomer_shift_mm_per_s": 1.44, "quadrupole_splitting_mm_per_s": 3.85, "Vzz_1e21_V_per_m2": 24.9, "asymmetry": 0, "Vzz_axis": "along c", "contact_hyperfine_field_T": null}}}, "ground_state": {"method": "r²SCAN", "program": "dft", "energy_above_hull_meV_per_atom": 77, "magnetic_order": "ferrimagnetic", "kind_of_order_is_decided_in_this_method": false}, "notes_on_the_results": {"notes": ["The parameters are for atoms at rest. Velocities are for the γ ray of 73 keV. The splitting has the sign of eQVzz, for the ground level's tabulated quadrupole moment Q of +751 mb (Stone, IAEA, INDC(NDS)-0833, 2021).", "At Ir the calculation gives a contact hyperfine field of +18.5 T, counted as positive along the crystal's net spin moment.", "By Löwdin's projections in the DFT code, Ir's d orbitals hold 8.07 electrons, and dxy + dx²−y² − (dxz + dyz)/2 − dz² is −0.08, with z along the axis of Vzz. These counts move charge from anions to cations, so they compare only between sites with like neighbours, and to about 0.03 electron. A positive imbalance makes Vzz more positive, but uneven p orbitals, which aren't counted, often outweigh it.", "The isomer shift is against Ir metal, from the density at the nucleus by a straight line that is fitted to the measured shifts of 7 sites. So few sites make the known error itself unsure, and five of them are complex ions, which we calculated in salts of our own choice.", "The remaining notes are on the crystal's structure and ground state.", "The magnetic order is undecided, since the lowest states are too close to rank with confidence."]}, "run_times": {"this_property": ["r²SCAN single point with electric field gradients (16 atoms, 588 k-points, spin-polarised): 1.9 min on 16 vCPUs (Intel Xeon).", "r²SCAN single point with electric field gradients on a coarser k-mesh as a check (16 atoms, 256 k-points, spin-polarised): 2.4 min on 4 vCPUs (Intel Xeon).", "r²SCAN single point (16 atoms, 256 k-points, spin-polarised): 76 s on 16 vCPUs (Intel Xeon).", "Together these used 60 vCPU-minutes."]}}